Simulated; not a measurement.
{"property": "binding energies and charge levels of a defect pair", "host": "wurtzite BeO", "formula": "BeO", "space_group": "P6_3mc", "defect": "B on a site of Be next to an interstitial H", "symbol": "B_Be–H_i", "method": "The defects' values and the gaps are calculated by DFT, and not measured. The main ones are the hybrid HSE06's, with PBE0's and r²SCAN's beside them where those were obtained. The program is the DFT code, a plane-wave PAW code, at 420 eV, with one mean-value k-point in each supercell. In every functional the cell is held at r²SCAN's lattice, and the host's sites and the distances between them are r²SCAN's. At each charge r²SCAN relaxed many starts in the small cell (sites, bonds made or broken, spins and random moves), and the best of those in the main cell. HSE06 then relaxed the best few at the charges that might be stable, with further starts where a carrier might settle on one atom. PBE0, whose gap is wider, relaxed HSE06's lowest states again. Charged cells have Kumagai and Oba's correction (Phys. Rev. B 89, 195205), by our own code, with the static permittivity. Band edges are the perfect crystal's in the same functional, a hybrid's from a coarse mesh plus r²SCAN's change to a fine one, and they aren't shifted to the measured gap. As a check of the size, r²SCAN's lowest structures were relaxed again in the large cell. There is no spin–orbit coupling, dispersion term or vibrational energy. Each run's spin is collinear and fixed. Open shells with no net spin were tried only on dangling bonds in a covalent crystal, or where some moments had turned over by themselves. Holes on separate anions were mostly tried only with parallel spins, so their net spin is undecided.", "known_error": "Against 60 measured levels of pairs, most of them in Si and none a deep one in an oxide, this method's HSE06 missed by 0.09 eV on average and by at most 0.42, so close levels or spins may be in the wrong order, and 14 of the 60 came out metastable or at or beyond a band's edge. Against 18 measured binding energies HSE06 missed by 0.21 eV on average and by at most 0.74, nearly always binding too strongly. Other functionals' values weren't checked against measurements. Levels in wide-gap oxides and nitrides are probably less sure, since they move with the share of exact exchange. The large cell moved about 95% of r²SCAN's levels and bindings by 0.09 eV or less, though it tends to move a layered host's further. Searching 61 defects again, with three times the random moves, found a lower state in HSE06 for 5 of them, by 0.2 to 0.5 eV, and at 7 of 183 stable charges.", "definitions": "The two parts are nearest neighbours of their kinds of site, and an interstitial lies beside its partner or on an atom beside it. A binding energy is the separate parts' energy less the pair's, so it's positive where they attract. At a fixed charge the parts share it in the cheapest way that their counted states allow, which may leave a hole (h⁺) or an electron (e⁻) to the crystal. At a given Fermi level each has its own stable charge, and electrons come and go at that level. A neutral defect is the lowest of its neutral state and its charged ones with their carriers given to the crystal, at the band's edge or self-trapped. Each charge has the lowest sites, shape and spin that were found for it, so a level may join states on unlike sites. Levels are thermodynamic. Stable charges, structures and unlabelled values are HSE06's. A level at or just beyond an edge is of a localised state, and may lie inside the real gap, above all where HSE06's is too narrow. Another functional's values are for the same charges, from its own valence band, and may lie outside its own gap. They're left out where no such state was obtained in it, or its lowest isn't counted. A state isn't counted if a carrier has over 30% of its weight spread on the far half of the atoms, so shallow, hydrogen-like levels are missing, and such a donor or acceptor shows as charged across the gap. Nor is one in which the host breaks down at an extreme charge, by joining its anions with more holes than the parts bring or by further atoms leaving their sites, though most that have a milder charge's shape do count, as do most pairs with v_O at +2. Such states weren't searched in full. A state's energy is its cell's less the perfect cell's, with its electrons exchanged at the valence band's top and no reservoir for its atoms. Its nearest atoms are in Å from its middle. An atom's moment is the spin in its share of the cell, which can be a neighbour's dangling bond's. A small v is a vacancy.", "notes_with_values_in_HSE06_unless_they_name_another_method": ["Some of these results are doubtful; see the notes after them."], "band_gap_eV": {"HSE06": 9.58, "PBE0": 10.33, "r2SCAN": 8.55}, "binding_energies": {"at_fixed_charge": [{"reaction": "B_Be(+1) + H_i(+1) → B_Be–H_i(+2)", "binding_eV": {"HSE06": -0.68, "PBE0": -0.68, "r2SCAN": -0.68, "r2SCAN_in_the_large_cell": -0.68}}, {"reaction": "B_Be(+1) + H_i(-1) → B_Be–H_i(0)", "binding_eV": {"HSE06": 1.31, "PBE0": 1.31, "r2SCAN": 1.34, "r2SCAN_in_the_large_cell": 1.34}}, {"reaction": "B_Be(-1) + H_i(-1) → B_Be–H_i(-2)", "binding_eV": {"HSE06": 0.95, "PBE0": 0.96, "r2SCAN": 0.97, "r2SCAN_in_the_large_cell": 0.94}}, {"reaction": "B_Be(-3) + H_i(-1) → B_Be–H_i(-4)", "binding_eV": {"HSE06": 0.69, "PBE0": 0.7, "r2SCAN": 0.6, "r2SCAN_in_the_large_cell": 0.63}}], "by_fermi_level_in_HSE06": [{"fermi_level": "the valence band's top", "reaction": "B_Be(+1) + H_i(+1) → B_Be–H_i(+2)", "binding_eV": {"HSE06": -0.68}}, {"fermi_level": "mid-gap", "reaction": "B_Be(+1) + H_i(+1) + 2 e⁻ → B_Be–H_i(0)", "binding_eV": {"HSE06": -0.12}}, {"fermi_level": "the conduction band's bottom", "reaction": "B_Be(-4) + H_i(-1) → B_Be–H_i(-4) + e⁻", "binding_eV": {"HSE06": -0.18}}], "between_neutral_defects_in_HSE06": {"binding_eV": {"HSE06": 4.64}, "with_their_carriers_in_the_crystal": []}}, "stable_charges_in_HSE06": [2, 0, -2, -4], "charge_transition_levels": [{"transition": "(+2/0)", "above_valence_band_eV": {"HSE06": 4.51, "PBE0": 4.9, "r2SCAN": 3.65, "r2SCAN_in_the_large_cell": 3.65}, "below_conduction_band_in_HSE06_eV": 5.07}, {"transition": "(0/-2)", "above_valence_band_eV": {"HSE06": 7.59, "PBE0": 7.98, "r2SCAN": 6.82, "r2SCAN_in_the_large_cell": 6.83}, "below_conduction_band_in_HSE06_eV": 1.98}, {"transition": "(-2/-4)", "above_valence_band_eV": {"HSE06": 8.53, "PBE0": 8.92, "r2SCAN": 7.82, "r2SCAN_in_the_large_cell": 7.8}, "below_conduction_band_in_HSE06_eV": 1.05}], "levels_of_metastable_charges_between": [{"transition": "(+2/+1)", "above_valence_band_eV": {"HSE06": 5.26, "r2SCAN": 4.28}, "below_conduction_band_in_HSE06_eV": 4.32}, {"transition": "(+1/0)", "above_valence_band_eV": {"HSE06": 3.76, "r2SCAN": 3.03}, "below_conduction_band_in_HSE06_eV": 5.81}, {"transition": "(0/-1)", "above_valence_band_eV": {"HSE06": 8.13, "r2SCAN": 7.26}, "below_conduction_band_in_HSE06_eV": 1.45}, {"transition": "(-1/-2)", "above_valence_band_eV": {"HSE06": 7.06, "r2SCAN": 6.38}, "below_conduction_band_in_HSE06_eV": 2.52}, {"transition": "(-2/-3)", "above_valence_band_eV": {"HSE06": 8.74, "r2SCAN": 7.88}, "below_conduction_band_in_HSE06_eV": 0.84}, {"transition": "(-3/-4)", "above_valence_band_eV": {"HSE06": 8.32, "r2SCAN": 7.75}, "below_conduction_band_in_HSE06_eV": 1.26}], "parts_alone": {"B_Be": {"stable_charges_in_HSE06": [1, -1, -3, -4], "charge_transition_levels": [{"transition": "(+1/-1)", "above_valence_band_eV": {"HSE06": 7.41, "PBE0": 7.81, "r2SCAN": 6.63, "r2SCAN_in_the_large_cell": 6.63}, "below_conduction_band_in_HSE06_eV": 2.16}, {"transition": "(-1/-3)", "above_valence_band_eV": {"HSE06": 8.4, "PBE0": 8.79, "r2SCAN": 7.63, "r2SCAN_in_the_large_cell": 7.64}, "below_conduction_band_in_HSE06_eV": 1.18}, {"transition": "(-3/-4)", "above_valence_band_eV": {"HSE06": 8.71, "PBE0": 9.09, "r2SCAN": 7.85, "r2SCAN_in_the_large_cell": 7.91}, "below_conduction_band_in_HSE06_eV": 0.87}], "levels_of_metastable_charges_between": [{"transition": "(+1/0)", "above_valence_band_eV": {"HSE06": 8.1, "r2SCAN": 7.21}, "below_conduction_band_in_HSE06_eV": 1.48}, {"transition": "(0/-1)", "above_valence_band_eV": {"HSE06": 6.73, "r2SCAN": 6.06}, "below_conduction_band_in_HSE06_eV": 2.84}, {"transition": "(-1/-2)", "above_valence_band_eV": {"HSE06": 8.83, "PBE0": 9.22, "r2SCAN": 7.96, "r2SCAN_in_the_large_cell": 7.98}, "below_conduction_band_in_HSE06_eV": 0.75}, {"transition": "(-2/-3)", "above_valence_band_eV": {"HSE06": 7.97, "PBE0": 8.36, "r2SCAN": 7.3, "r2SCAN_in_the_large_cell": 7.31}, "below_conduction_band_in_HSE06_eV": 1.61}]}, "H_i": {"stable_charges_in_HSE06": [1, -1], "charge_transition_levels": [{"transition": "(+1/-1)", "above_valence_band_eV": {"HSE06": 5.51, "PBE0": 5.89, "r2SCAN": 4.66, "r2SCAN_in_the_large_cell": 4.66}, "below_conduction_band_in_HSE06_eV": 4.07}], "levels_of_metastable_charges_between": [{"transition": "(+1/0)", "above_valence_band_eV": {"HSE06": 6.24, "r2SCAN": 5.29}, "below_conduction_band_in_HSE06_eV": 3.33}, {"transition": "(0/-1)", "above_valence_band_eV": {"HSE06": 4.77, "r2SCAN": 4.04}, "below_conduction_band_in_HSE06_eV": 4.81}]}}, "states": [{"method": "HSE06", "charge": 2, "stable_for_fermi_levels_eV": [0.0, 4.51], "net_spin_μB": 0, "structure": "One H lies between the sites, with 1 O at 0.96 Å. One B lies on a 4-fold site of Be, with 4 O at 1.47 to 1.55 Å. Those two atoms are 1.99 Å apart. Of the host's other atoms, these have drawn together: Be–Be from 2.68 to 2.14 Å, O–Be from 2.72 to 1.70 Å, Be–Be from 2.68 to 2.15 Å and Be–Be from 2.68 to 2.17 Å. Of the host's other atoms, these have drawn apart: Be–O from 1.65 to 2.76 Å.", "energy_eV": {"HSE06": -82.782}, "of_which_Kumagai_Oba_correction_eV": 0.981, "nearest_atoms": ["H 0.62 -0.36 -0.69", "B -0.62 0.36 0.69", "O 0.67 -0.39 0.27", "O -0.57 0.33 2.16", "O -0.55 1.72 0.13", "O -1.77 -0.39 0.13", "Be 0.83 -0.48 -2.49", "O -0.53 0.30 -2.16", "O 2.16 0.32 -2.17", "Be 2.23 0.38 0.68", "O 0.80 -2.03 -2.17", "Be 0.79 -2.12 0.68"], "next_state_found": {"method": "HSE06", "higher_by_eV": {"HSE06": 0.33}, "net_spin_μB": 0, "structure": "One B lies 0.92 Å from a 4-fold site of Be, with 4 O at 1.48 to 1.51 Å and 1 H at 1.83 Å. One H lies between the sites, with 1 O at 0.95 Å. Those two atoms are 1.83 Å apart. Of the host's other atoms, these have drawn apart: Be–O from 1.65 to 2.30 Å."}}, {"method": "HSE06", "charge": 1, "stable_for_fermi_levels_eV": null, "net_spin_μB": 1, "structure": "One H lies between the sites, with 1 O at 1.13 Å and 1 B at 1.33 Å. One B lies 0.37 Å from a 4-fold site of Be, with 1 H at 1.33 Å and 3 O at 1.47 Å. Those two atoms are 1.33 Å apart. Its largest moments, in μB, are 0.28 on H, 0.27 on B and 0.27 on O.", "energy_eV": {"HSE06": -77.525}, "of_which_Kumagai_Oba_correction_eV": 0.27}, {"method": "HSE06", "charge": 0, "stable_for_fermi_levels_eV": [4.51, 7.59], "net_spin_μB": 0, "structure": "One H lies between the sites, with 1 B at 1.15 Å, 2 Be at 1.60 Å and 3 O at 1.89 to 1.94 Å. One B lies 0.66 Å from a 4-fold site of Be, with 1 H at 1.15 Å and 3 O at 1.50 to 1.51 Å. Those two atoms are 1.15 Å apart.", "energy_eV": {"HSE06": -73.761}, "of_which_Kumagai_Oba_correction_eV": 0, "nearest_atoms": ["H 0.46 0.27 0.21", "B -0.46 -0.27 -0.21", "O 0.26 -1.35 -0.96", "O -1.03 0.90 -0.96", "O -0.99 -0.57 1.17", "Be 1.72 -0.52 -0.39", "Be 0.41 1.75 -0.39", "O 1.75 -0.60 1.30", "O 0.36 1.82 1.30", "O 1.78 1.03 -1.00", "Be 1.72 0.99 1.81", "Be 0.39 -1.38 1.81", "Be -1.00 1.03 1.81"], "next_state_found": {"method": "HSE06", "higher_by_eV": {"HSE06": 0.03}, "net_spin_μB": 0, "structure": "One H lies between the sites, with 1 B at 1.11 Å and 1 O at 1.60 Å. One B lies on a 4-fold site of Be, with 1 H at 1.11 Å and 3 O at 1.51 Å. Those two atoms are 1.11 Å apart. Of the host's other atoms, these have drawn together: O–Be from 2.72 to 1.72 Å."}}, {"method": "HSE06", "charge": -1, "stable_for_fermi_levels_eV": null, "net_spin_μB": 1, "structure": "One H lies between the sites, with 1 B at 1.13 Å, 4 O at 1.90 to 2.17 Å and 1 Be at 2.14 Å. One B lies 0.57 Å from a 4-fold site of Be, with 1 H at 1.13 Å and 2 O at 1.50 Å. Those two atoms are 1.13 Å apart. Of the host's other atoms, these have drawn together: O–Be from 2.72 to 1.72 Å. Its largest moments, in μB, are 0.56 on B.", "energy_eV": {"HSE06": -65.631}, "of_which_Kumagai_Oba_correction_eV": 0.211}, {"method": "HSE06", "charge": -2, "stable_for_fermi_levels_eV": [7.59, 8.53], "net_spin_μB": 0, "structure": "One B lies 0.65 Å from a 4-fold site of Be, with 1 H at 1.14 Å, 2 O at 1.56 to 1.57 Å and 2 Be at 1.86 to 1.92 Å. One H lies between the sites, with 1 B at 1.14 Å and 4 O at 1.86 to 2.20 Å. Those two atoms are 1.14 Å apart. Of the host's other atoms, these have drawn together: Be–Be from 2.69 to 2.08 Å. Of the host's other atoms, these have drawn apart: O–Be from 1.64 to 2.40 Å.", "energy_eV": {"HSE06": -58.572}, "of_which_Kumagai_Oba_correction_eV": 0.902, "nearest_atoms": ["B 0.19 -0.47 0.26", "H -0.19 0.47 -0.26", "O -0.26 -0.22 1.73", "O -0.35 -1.71 -0.55", "Be 2.02 -0.23 0.02", "O -1.94 0.88 -0.75", "Be 1.15 -2.12 0.04", "O 1.69 1.01 -0.86", "Be -1.59 2.24 -0.11", "Be 1.23 2.27 -0.14"], "next_state_found": {"method": "HSE06", "higher_by_eV": {"HSE06": 0.04}, "net_spin_μB": 0, "structure": "One B lies 0.66 Å from a 4-fold site of Be, with 1 H at 1.14 Å, 2 O at 1.56 Å and 2 Be at 1.85 Å. One H lies between the sites, with 1 B at 1.14 Å, 4 O at 1.94 to 2.16 Å and 1 Be at 2.16 Å. Those two atoms are 1.14 Å apart. Of the host's other atoms, these have drawn together: Be–Be from 2.69 to 2.07 Å and O–Be from 2.72 to 1.68 Å."}}, {"method": "HSE06", "charge": -3, "stable_for_fermi_levels_eV": null, "net_spin_μB": 1, "structure": "One B lies 0.91 Å from a 4-fold site of O, with 1 H at 1.15 Å, 1 O at 1.46 Å and 3 Be at 1.84 to 1.89 Å. One H lies between the sites, with 1 B at 1.15 Å, 3 O at 1.89 to 2.14 Å and 3 Be at 2.01 to 2.22 Å. Those two atoms are 1.15 Å apart. Of the host's other atoms, these have drawn together: Be–Be from 2.69 to 2.14 Å and O–Be from 2.72 to 1.65 Å. Of the host's other atoms, these have drawn apart: O–Be from 1.64 to 2.58 Å and Be–O from 1.65 to 2.21 Å. Its largest moments, in μB, are 0.47 on B and 0.14 on Be.", "energy_eV": {"HSE06": -49.835}, "of_which_Kumagai_Oba_correction_eV": 1.968}, {"method": "HSE06", "charge": -4, "stable_for_fermi_levels_eV": [8.53, 9.58], "net_spin_μB": 0, "structure": "One B lies 0.75 Å from a 4-fold site of O, with 1 H at 1.16 Å, 1 O at 1.52 Å and 5 Be at 1.86 to 1.96 Å. One H lies between the sites, with 1 B at 1.16 Å, 2 O at 1.88 to 2.13 Å and 2 Be at 1.88 to 2.15 Å. A 4-fold site of Be is empty, 1.07 Å from the B and 0.70 Å from the H. Those two atoms are 1.16 Å apart. Of the host's other atoms, these have drawn together: Be–Be from 2.69 to 2.14 Å, Be–Be from 2.69 to 2.19 Å, Be–Be from 2.68 to 2.20 Å, O–Be from 2.72 to 1.67 Å and Be–Be from 2.68 to 2.17 Å. Of the host's other atoms, these have drawn apart: O–Be from 1.64 to 2.52 Å, O–Be from 1.64 to 2.47 Å, Be–O from 1.65 to 2.59 Å and Be–O from 1.65 to 2.37 Å.", "energy_eV": {"HSE06": -41.517}, "of_which_Kumagai_Oba_correction_eV": 3.472, "nearest_atoms": ["B -0.64 -0.15 -0.26", "H 0.30 0.42 0.12", "O -1.64 0.95 -0.59", "Be -0.95 -1.92 0.23", "Be -2.46 -0.32 0.15", "Be -0.88 0.26 1.57", "O 2.04 0.65 -0.54", "Be -1.05 0.46 -2.01", "Be 0.00 -1.37 -1.64", "O 0.44 -2.19 -0.41", "O 0.41 -0.32 2.26", "Be 1.72 2.03 0.08", "Be -1.11 2.23 0.08"], "next_state_found": {"method": "HSE06", "higher_by_eV": {"HSE06": 0.06}, "net_spin_μB": 0, "structure": "One B lies 0.88 Å from a 4-fold site of O, with 1 H at 1.13 Å, 1 O at 1.55 Å and 4 Be at 1.76 to 1.91 Å. One H lies between the sites, with 1 B at 1.13 Å, 2 O at 1.85 to 2.12 Å and 1 Be at 2.21 Å. Those two atoms are 1.13 Å apart. Of the host's other atoms, these have drawn together: Be–Be from 2.69 to 2.09 Å, O–Be from 2.72 to 1.65 Å and Be–Be from 2.68 to 2.10 Å. Of the host's other atoms, these have drawn apart: Be–O from 1.64 to 2.16 Å, O–Be from 1.64 to 2.66 Å, Be–O from 1.65 to 2.34 Å and Be–O from 1.65 to 2.28 Å."}}], "search": {"charges_tried": [-6, -5, -4, -3, -2, -1, 0, 1, 2], "r2SCAN_relaxations_in_the_small_cell": 559, "r2SCAN_relaxations_in_the_main_cell": 77, "HSE06_relaxations": 29}, "host_crystal": {"lattice": "relaxed in r²SCAN", "primitive_cell_Å": ["2.6903 0.0000 0.0000", "-1.3452 2.3299 0.0000", "0.0000 0.0000 4.3696"], "atoms_Å": ["Be 0.0000 1.5532 0.0005", "Be 1.3452 0.7766 2.1854", "O 0.0000 1.5532 1.6512", "O 1.3452 0.7766 3.8360"], "static_permittivity_in_r2SCAN_xx_yy_zz": [6.7, 6.7, 7.5], "supercells": {"small": {"atoms": 104, "nearest_image_Å": 9.7}, "main": {"atoms": 224, "nearest_image_Å": 12.5, "matrix": [[-3, -5, 1], [-5, -3, -1], [4, 1, -2]], "k_point": [0.105, -0.188, -0.333]}, "large": {"atoms": 456, "nearest_image_Å": 16}}}, "notes_on_the_results": {"notes_with_values_in_HSE06_unless_they_name_another_method": ["B_Be–H_i(-4) has a charge correction of 3.5 eV, so its energy is less sure.", "B_Be–H_i(-4) fits a point charge poorly, so its correction may be off by 0.2 eV, by a rough estimate.", "B_Be(-4) is metastable: in r²SCAN the same atoms are 0.16 eV lower as another defect, which isn't counted and wasn't itself searched. There: One O lies between the sites, with 1 B at 1.43 Å and 3 Be at 1.53 to 1.72 Å. One B lies on a 4-fold site of O, with 1 O at 1.43 Å and 4 Be at 1.75 to 1.90 Å. A 4-fold site of Be is empty, 1.18 Å from the O and 1.52 Å from the B. Those two atoms are 1.43 Å apart. Of the host's other atoms, these have drawn together: Be–Be from 2.68 to 2.15 Å, O–Be from 2.72 to 1.63 Å and Be–Be from 2.68 to 2.20 Å. Of the host's other atoms, these have drawn apart: O–Be from 1.64 to 2.23 Å, Be–O from 1.65 to 2.36 Å and Be–O from 1.65 to 2.67 Å. Its largest moments, in μB, are 0.43 on B, 0.16 on Be and 0.11 on O.", "B_Be(-4) has a charge correction of 3.5 eV, so its energy is less sure.", "B_Be(-4) fits a point charge poorly, so its correction may be off by 0.2 eV, by a rough estimate.", "B_Be(-5) has a state in which atoms of the host have left their sites to take the further electrons, which isn't counted. It would lie under the more positive charges for a Fermi level above 8.62 eV.", "As the cell gives it, H_i would also take the charge -3 within 0.3 eV of the conduction band. That isn't counted, as those electrons may be the host's own, and so may those of any level as near to that band."]}, "run_times": ["search of many r²SCAN relaxations, four at a time, in the small cell, 13 runs (104 to 105 atoms): 580 to 1,510 s each on 16 vCPUs (AMD EPYC, Intel Xeon).", "r²SCAN relaxation, in the main cell, 78 runs: 31 to 227 s each on 8 vCPUs (AMD EPYC, Intel Xeon).", "HSE06 band edges, in the primitive cell (4 atoms): 8 s on 32 vCPUs (AMD EPYC).", "r²SCAN band edges, in the primitive cell, 2 runs (4 atoms): 6 to 8 s each on 32 vCPUs (AMD EPYC).", "HSE06 relaxation, in the main cell, 30 runs: 5 to 17 s each on one H100.", "r²SCAN relaxation, in the large cell, 5 runs: 4 to 7 s each on one H100.", "PBE0 relaxation, in the main cell, 5 runs: 5 s each on one H100.", "PBE0 band edges, in the primitive cell (4 atoms): 6 s on 32 vCPUs (AMD EPYC)."]}